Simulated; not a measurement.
{"formula": "Pr3Ni2Ga2", "space_group": "Pbcm", "property": "Bader charges", "method": {"name": "r²SCAN, with Bader's analysis of the density", "program": "our DFT code", "known_error": "In our tests on ten compounds of lanthanides with 4f in the core, our DFT code's charge on the lanthanide was 0.03 to 0.08 e higher than VASP's, and no other element's differed by more."}, "notes": ["Sites are numbered by element in the order of the structure's list, and are given only where an element's atoms differ by 0.05 e or more.", "A Bader charge is not an oxidation state: in a salt it's usually smaller, and in an alloy it also counts how the atoms share the space.", "Our own script averages the atoms' charges, and gives any maximum of the density on a bond between two like atoms of a non-metal or metalloid to those atoms.", "Electrons between the atoms, as in an electride, count as an atom's unless the density has a maximum there.", "The remaining notes are on the crystal's structure and ground state.", "Pr is calculated as trivalent, with its 4f electrons held in the core, so their moment and levels are left out. Its PAW file is pslibrary's, regenerated with an added f projector that was set by agreement with VASP."], "values": {"mean_charges_e": {"Pr": 1.19, "Ni": -0.87, "Ga": -0.92}, "charges_of_unlike_sites_e": {"Pr1": 1.24, "Pr2": 1.16, "Ga1": -0.71, "Ga2": -1.13}, "mean_basin_volumes_Å3": {"Pr": 22.9, "Ni": 18.5, "Ga": 23.4}}, "structure": {"cell": {"a": 5.71, "b": 8.201, "c": 13.03}, "sites": [["Pr", "4d", 0.1552, 0.2477, 0.25], ["Pr", "8e", 0.3498, 0.6051, 0.5978], ["Ni", "8e", 0.1116, 0.5322, 0.0873], ["Ga", "4c", 0.1407, 0.25, 0], ["Ga", "4d", 0.3287, 0.6009, 0.25]], "relaxed_in": "r²SCAN", "starting_structure": "a calculated one from the Materials Project"}, "ground_state": {"method": "r²SCAN", "program": "our DFT code", "energy_above_hull_meV_per_atom": 7, "magnetic_order_without_4f_moments": "none"}, "run_times": {"this_property": ["Our DFT code, r²SCAN single point with Bader charges (28 atoms, 150 k-points): 46 s on 16 vCPUs (AMD EPYC)."]}}